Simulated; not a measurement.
{"formula": "La2CdPtO6", "space_group": "P2_1/c", "property": "Bader charges", "method": {"name": "r²SCAN, with Bader's analysis of the density", "program": "our DFT code", "known_error": "In our tests on over 100 crystals, our DFT code's and VASP's mean charges of an element differed by 0.01 e in the median, and by about 0.3 e at most, in perchlorates, where our DFT code's match a calculation with all the electrons."}, "notes": ["A Bader charge is not an oxidation state: in a salt it's usually smaller, and in an alloy it also counts how the atoms share the space.", "Our own script averages the atoms' charges, and gives any maximum of the density on a bond between two like atoms of a non-metal or metalloid to those atoms.", "The values leave out spin–orbit coupling.", "The remaining notes are on the crystal's structure and ground state.", "The gap of an oxide of Zn, Cd, In or tetravalent Sn in r²SCAN is often half the real one.", "With spin–orbit coupling a gap in r²SCAN is usually too narrow, so it needn't be nearer the real one than the gap without."], "structure": {"cell": {"a": 5.648, "b": 5.981, "c": 9.864, "beta": 124.74}, "sites": [["La", "4e", 0.2674, 0.0631, 0.7488], ["Cd", "2a", 0, 0, 0], ["Pt", "2d", 0.5, 0, 0.5], ["O", "4e", 0.1534, 0.0438, 0.2649], ["O", "4e", 0.258, 0.6833, 0.0522], ["O", "4e", 0.3868, 0.2144, 0.0626]], "relaxed_in": "r²SCAN", "starting_structure": "a calculated one from the Alexandria database"}, "values": {"mean_charges_e": {"La": 2.16, "Cd": 1.3, "Pt": 1.55, "O": -1.2}, "mean_basin_volumes_Å3": {"La": 18.0, "Cd": 13.4, "Pt": 12.4, "O": 12.5}}, "ground_state": {"method": "r²SCAN", "program": "our DFT code", "energy_above_hull_meV_per_atom": 0, "magnetic_order": "none"}, "run_times": {"this_property": ["Our DFT code, r²SCAN single point with Bader charges (20 atoms, 150 k-points): 22 s on 16 vCPUs (Intel Xeon)."]}}